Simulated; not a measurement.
{"subject": "Diffusion of one In adatom at an A step (with a square microfacet) of Co(0001)", "series": ["Adatoms at an A step (with a square microfacet) of Co(0001), in which the adatom changes", "In adatoms at an A step (with a square microfacet) of metals' close-packed faces, in which the substrate's metal changes"], "substrate": "The cell has Co₁₀₈ and one adatom, in 7.55 × 17.90 Å at 90°, and is 24.5 Å high. It was cut from the hcp crystal (a = 2.516 Å in RPBE, and r²SCAN+rVV10's c/a of 1.626), with close-packed rows along x, and its lowest 54 atoms are held. The slab is the vicinal (1 0 -1 8) face, whose straight steps have no kinks and lie only four or five rows apart. In RPBE the slab's moments of over 0.3 μB are all parallel. The clean slab was relaxed in each semilocal method, also from one random shake, which found nothing lower by over 0.02 eV. No other reconstruction was tried, whatever the real face does.", "method": {"RPBE": "Plane-wave PAW in the DFT code, with a cutoff of 420 eV (the middle of a smooth one), 4 × 2 k-points shifted off Γ, Gaussian smearing of 0.15 eV extrapolated to zero, and a dipole correction. Spin is collinear, with a free moment. Each site and saddle is converged to 0.03 eV/Å on DFT's own forces, and each saddle's DFT curvature along its path is negative or nearly zero, unless a doubt says otherwise. Forces had an SCF tolerance of 1e-6 eV an atom, which is looser than the default. Each energy had the default, and the program's search for lower electronic states. In a magnetic slab that search keeps the order of the slab's moments.", "r²SCAN+rVV10": "Converged in the same way at its own lattice constant (-2.1%), with a cutoff of 510 eV. RPBE's points didn't give its barriers, so it had a search of its own, from those paths.", "search": "The learned potential PET-OMat-S v1.0.0, corrected to this case's 51 RPBE points, proposed the structures. From 16 unlike places it found 4 sites and traced 3 paths between sites, and 1 exchange with one surface atom, of which DFT followed the lowest if it came within about 0.6 eV of the hops. Every energy here is DFT's, but which sites a saddle joins, and the stability of each point in other directions, rest on that corrected potential.", "left_out": "The energies have no zero-point or thermal part, and no spin–orbit coupling. The cell is neutral, and the surface has no defects but those named."}, "known_errors": ["Against 5 measured barriers along steps, r²SCAN+rVV10's median error is 35% (0.27 eV), and against 10 measured Ehrlich–Schwoebel barriers it is 0.15 eV (120% of their mean size), with 0.68 eV the worst. PBEsol's are 39% and 136%, and RPBE's 30% and 98%. Always guessing the median measured value would err by 18% and 0.05 eV (44%), so both miss our marks. It was noticed afterwards that one measured descent probably counts from a trap at the step's brink. Counted so, r²SCAN+rVV10's median error falls to 0.10 eV (85%), which still misses. Real steps have kinks, at which descent can be easier. On flat faces, mostly of metals, r²SCAN+rVV10's barriers have a median error of 26% against 87 measurements, which misses our mark of 20%.", "Against 26 measured adsorption energies of metal atoms, nearly all on metals, r²SCAN+rVV10's median error is 26% (0.53 eV; always guessing the measured median gives 15%), and it binds too strongly in 21. That misses our mark of 10%.", "A harder search from other starts, begun on another potential, was made for 7 random cases of this sort (1 slower one had not ended, and may do worse). It changed none of 27 barriers by over 0.03 eV, and 1 more had a value in only one of the searches. Rearranged structures are only met by chance, and it met one over 0.1 eV below the usual search's lowest in none of those cases.", "In 4 random cases at steps, one more layer with a finer k-mesh and more vacuum changed barriers by a mean of 0.02 eV (4% of their mean size) and at most 0.05 eV, and adsorption energies by a mean of 0.01 eV (1% or less of their mean size) and at most 0.01 eV. It changed one case's Ehrlich–Schwoebel barriers by more, from +0.09 to -0.06 eV by a hop, and from -0.07 to -0.16 by exchange. Wider terraces weren't tried. "], "meanings": "An adsorption energy is from the clean slab and the free atom, and is negative where the atom binds. The terrace's hop runs along the step, between the first and second rows behind the edge's own. A barrier for descending counts from the lowest site at the brink, or from the terrace's if the brink has none. An Ehrlich–Schwoebel barrier is the descent's saddle less that of the terrace's hop. In an exchange the adatom takes the place of an atom of the edge, and pushes it out to the step's foot. Exchange on the terrace and along the foot isn't covered, though on some (100) faces it is the terrace's easier move.", "energies_eV": {"barrier for hopping on the terrace": {"RPBE": 0.01, "r²SCAN+rVV10": 0.047}, "barrier for hopping along the step's foot": {"RPBE": 0.119, "r²SCAN+rVV10": 0.08}, "barrier for descending by a hop": {"RPBE": 0.305, "r²SCAN+rVV10": 0.392}, "Ehrlich–Schwoebel barrier, by a hop": {"RPBE": 0.295, "r²SCAN+rVV10": 0.381}, "barrier for descending by exchange": {"RPBE": 0.721, "r²SCAN+rVV10": 0.502}, "Ehrlich–Schwoebel barrier, by exchange": {"RPBE": 0.711, "r²SCAN+rVV10": 0.491}, "energy at the step's foot, from the terrace": {"RPBE": -0.408, "r²SCAN+rVV10": -0.498}, "adsorption energy at the step's foot": {"RPBE": -2.842, "r²SCAN+rVV10": -3.638}}, "rates_per_second": {"about": "At 25, 100, 250 and 400 °C, for crossing one copy of that saddle from the site that its barrier counts from, by transition-state theory with no tunnelling or recrossing. Every method takes RPBE's prefactors, which treat the adatom alone, on a held slab, as a quantum harmonic oscillator. The prefactors haven't been checked against measurements, and an error of 0.1 eV in a barrier changes a rate 49-fold at 25 °C and 5.6-fold at 400 °C.", "hopping on the terrace": {"prefactor": "5.2e11, 5.2e11, 5.2e11, 5.2e11 (from vibrations of 0.6, 1.0 and 2.7 THz at the site, and 1.2 and 2.7 THz across the saddle)", "RPBE": "3.5e11, 3.8e11, 4.1e11, 4.4e11", "r²SCAN+rVV10": "8.3e10, 1.2e11, 1.8e11, 2.3e11"}, "hopping along the step's foot": {"prefactor": "1.4e12, 1.4e12, 1.4e12, 1.4e12 (from vibrations of 1.2, 2.5 and 2.9 THz at the site, and 2.2 and 2.9 THz across the saddle)", "RPBE": "1.4e10, 3.4e10, 9.9e10, 1.8e11", "r²SCAN+rVV10": "6.2e10, 1.2e11, 2.4e11, 3.5e11"}, "descending by a hop": {"prefactor": "5.0e11, 5.0e11, 5.0e11, 5.0e11 (from vibrations of 0.6, 1.0 and 2.7 THz at the site, and 1.2 and 2.9 THz across the saddle)", "RPBE": "3.5e6, 3.8e7, 5.7e8, 2.6e9", "r²SCAN+rVV10": "1.2e5, 2.5e6, 8.3e7, 5.8e8"}, "descending by exchange": {"prefactor": "5.2e11, 5.2e11, 5.2e11, 5.2e11 (assumed to be that for hopping on the terrace, so these rates may be tenfold off or more)", "RPBE": "3.4e-1, 9.5e1, 5.9e4, 2.1e6", "r²SCAN+rVV10": "1.7e3, 8.6e4, 7.5e6, 9.0e7"}}, "sites_and_saddles_in_RPBE": {"terrace site": {"nearest_neighbours_A": "1 Co at 2.72, 1 Co at 2.77, 1 Co at 2.84", "distance_beyond_the_edge's_row_A": -3.43, "height_over_the_edge's_row_A": 2.42, "most_displaced_atom_of_the_slab": "Co, by 0.03 Å", "adatom's_Bader_charge_e": 0.34, "adatom's_Hirshfeld_moment_muB_along_the_top_layer's": -0.15, "change_in_the_work_function_eV": -0.22, "atoms_around_the_adatom_A": "In 0.00 0.00 0.00; Co 0.09 1.82 -2.02; Co -1.18 -0.33 -2.49; Co 1.35 -0.32 -2.48; Co -2.42 1.78 -2.02; Co 2.60 1.78 -2.02; Co 0.09 -2.43 -2.97"}, "saddle on the terrace": {"energy_over_the_terrace_site_eV": 0.01, "nearest_neighbours_A": "1 Co at 2.69, 1 Co at 2.71, 1 Co at 3.16, 1 Co at 3.22", "distance_beyond_the_edge's_row_A": -3.14, "height_over_the_edge's_row_A": 2.42, "most_displaced_atom_of_the_slab": "Co, by 0.04 Å", "adatom's_Bader_charge_e": 0.34, "adatom's_Hirshfeld_moment_muB_along_the_top_layer's": -0.16, "change_in_the_work_function_eV": -0.22, "adatom's_rough_share_of_the_motion_along_the_path": 1.0, "atoms_around_the_adatom_A": "In 0.00 0.00 0.00; Co 0.67 1.55 -2.10; Co -0.61 -0.62 -2.57; Co -1.85 1.50 -2.07; Co 1.90 -0.59 -2.54; Co -0.59 3.60 -1.64; Co -3.12 -0.60 -2.55; Co 3.18 1.51 -2.09; Co 0.65 -2.72 -3.04"}, "saddle of the descent by a hop": {"energy_over_the_terrace_site_eV": 0.305, "nearest_neighbours_A": "2 Co at 2.68", "distance_beyond_the_edge's_row_A": 0.91, "height_over_the_edge's_row_A": 2.16, "most_displaced_atom_of_the_slab": "Co, by 0.03 Å", "adatom's_Bader_charge_e": 0.33, "adatom's_Hirshfeld_moment_muB_along_the_top_layer's": -0.12, "change_in_the_work_function_eV": -0.28, "adatom's_rough_share_of_the_motion_along_the_path": 0.99, "atoms_around_the_adatom_A": "In 0.00 0.00 0.00; Co -1.27 -0.42 -2.32; Co 1.27 -0.42 -2.32; Co 0.00 -2.49 -2.74; Co 1.26 1.51 -3.80; Co -1.26 1.51 -3.80"}, "saddle of the descent by exchange": {"energy_over_the_terrace_site_eV": 0.721, "nearest_neighbours_A": "2 Co at 2.66, 1 Co at 2.77, 1 Co at 2.88", "distance_beyond_the_edge's_row_A": -0.52, "height_over_the_edge's_row_A": 1.8, "most_displaced_atom_of_the_slab": "Co, by 1.34 Å, with its neighbours 1 Co at 2.22, 1 Co at 2.29, 1 Co at 2.53, 1 Co at 2.59, 1 In at 2.66 Å", "adatom's_Bader_charge_e": 0.2, "adatom's_Hirshfeld_moment_muB_along_the_top_layer's": -0.1, "change_in_the_work_function_eV": -0.13, "adatom's_rough_share_of_the_motion_along_the_path": 0.23, "atoms_around_the_adatom_A": "In 0.00 0.00 0.00; Co -0.92 2.03 -1.46; Co 1.08 -1.26 -2.08; Co -1.46 -1.16 -2.05; Co 2.24 0.85 -1.60; Co -2.87 0.82 -1.58; Co 1.02 0.69 -3.63; Co -1.45 0.73 -3.63; Co -0.20 -3.29 -2.57"}, "site at the step's foot": {"energy_over_the_terrace_site_eV": -0.408, "nearest_neighbours_A": "1 Co at 2.69, 2 Co at 2.80, 2 Co at 2.83", "distance_beyond_the_edge's_row_A": 2.48, "height_over_the_edge's_row_A": 0.42, "most_displaced_atom_of_the_slab": "Co, by 0.04 Å", "adatom's_Bader_charge_e": 0.27, "adatom's_Hirshfeld_moment_muB_along_the_top_layer's": -0.12, "change_in_the_work_function_eV": -0.05, "atoms_around_the_adatom_A": "In 0.00 0.00 0.00; Co 0.00 1.74 -2.05; Co 1.25 -2.32 -0.95; Co -1.25 -2.32 -0.95; Co -1.28 -0.41 -2.49; Co 1.28 -0.41 -2.49; Co -2.51 1.71 -2.05; Co 2.51 1.71 -2.05; Co 0.00 -2.54 -3.02"}, "saddle along the step's foot": {"energy_over_the_terrace_site_eV": -0.29, "nearest_neighbours_A": "1 Co at 2.70, 1 Co at 2.74, 1 Co at 2.85, 1 Co at 2.88", "distance_beyond_the_edge's_row_A": 2.71, "height_over_the_edge's_row_A": 0.42, "most_displaced_atom_of_the_slab": "Co, by 0.09 Å", "adatom's_Bader_charge_e": 0.29, "adatom's_Hirshfeld_moment_muB_along_the_top_layer's": -0.1, "change_in_the_work_function_eV": -0.07, "adatom's_rough_share_of_the_motion_along_the_path": 0.98, "atoms_around_the_adatom_A": "In 0.00 0.00 0.00; Co 0.04 -0.66 -2.62; Co 0.04 -2.55 -1.01; Co -1.22 1.49 -2.10; Co 1.29 1.48 -2.10; Co -2.47 -0.62 -2.53; Co 2.56 -0.62 -2.53; Co -2.46 -2.52 -1.02; Co 2.55 -2.52 -1.02; Co 0.04 3.58 -1.63"}}, "clean_surface": {"work_function_eV": {"RPBE": 4.43, "r²SCAN+rVV10": 4.72}, "largest_Hirshfeld_moment_of_an_atom_muB": {"RPBE": 1.9, "r²SCAN+rVV10": 2.0}}, "free_atom": {"moment_muB": {"RPBE": 1.0, "r²SCAN+rVV10": 1.0}}, "run_times": ["r²SCAN+rVV10 relaxation of a bulk metal in the DFT code (2 atoms): 14 s on 8 vCPUs (AMD EPYC).", "r²SCAN+rVV10 relaxation of a clean slab (108 atoms): 966 s on 16 vCPUs (AMD EPYC).", "RPBE relaxation of a bulk metal in the DFT code (2 atoms): 13 s on 8 vCPUs (AMD EPYC).", "RPBE relaxation of a clean slab, 2 runs (108 atoms): 85 to 356 s each on 16 vCPUs (AMD EPYC).", "search for sites and paths on the learned potential PET-OMat-S v1.0.0 (109 atoms): 167 s on 8 vCPUs (Intel Xeon).", "RPBE single points that steer the search in the DFT code, 10 runs (109 atoms): 100 to 345 s each on 16 vCPUs (AMD EPYC, AMD EPYC 9755, Intel Xeon).", "search for sites and paths on the learned potential PET-OMat-S v1.0.0, corrected to the DFT points so far, 10 runs (109 atoms): 259 to 1,026 s each on 8 vCPUs (AMD EPYC).", "RPBE points that settle a minimum, and its search for lower states, in the DFT code, 5 runs (109 atoms): 450 to 2,913 s each on 16 vCPUs (AMD EPYC, Intel Xeon).", "RPBE points that settle a saddle, and its search for lower states, in the DFT code, 4 runs (109 atoms): 703 to 3,097 s each on 16 vCPUs (AMD EPYC, Intel Xeon).", "RPBE single point of a clean slab, with the search for lower states, in the DFT code (108 atoms): 339 s on 16 vCPUs (AMD EPYC).", "RPBE states of a free atom in the DFT code (1 atoms): 86 s on 8 vCPUs (AMD EPYC).", "RPBE single points for the adatom's vibrations in the DFT code, 5 runs (109 atoms): 853 to 1,182 s each on 16 vCPUs (AMD EPYC 9755, Intel Xeon 6975P-C).", "r²SCAN+rVV10 single point of a clean slab, with the search for lower states, in the DFT code (108 atoms): 1,022 s on 16 vCPUs (AMD EPYC).", "r²SCAN+rVV10 states of a free atom in the DFT code (1 atoms): 201 s on 8 vCPUs (AMD EPYC).", "r²SCAN+rVV10 points that settle a minimum, and its search for lower states, in the DFT code, 2 runs (109 atoms): 673 to 841 s each on 32 vCPUs (AMD EPYC, Intel Xeon).", "r²SCAN+rVV10 points that settle a saddle, and its search for lower states, in the DFT code, 4 runs (109 atoms): 962 to 1,869 s each on 32 vCPUs (AMD EPYC, Intel Xeon).", "r²SCAN+rVV10 single points that steer the search in the DFT code, 3 runs (109 atoms): 424 to 946 s each on 16 vCPUs (AMD EPYC 9755, Intel Xeon 6975P-C).", "r²SCAN+rVV10 points that settle a minimum, and its search for lower states, in the DFT code, 2 runs (109 atoms): 984 to 3,386 s each on 16 vCPUs (AMD EPYC, Intel Xeon)."]}